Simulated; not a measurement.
{"formula": "Rb3Ta3O6(BO3)2", "space_group": "P-62m", "property": "electric field gradients and quadrupole couplings", "method": {"name": "r²SCAN", "program": "dft", "known_error": "In our tests on 74 crystals, 83 quadrupole couplings of various elements lay typically 10% from the measured ones, and within 25% four times in five, though small ones can be far off."}, "notes": ["The gradients are for atoms at rest. Vzz is the tensor's principal value of largest size. A coupling is the size of eQVzz/h, for the isotope's tabulated quadrupole moment Q (Stone, IAEA, INDC(NDS)-0833, 2021). A site's number counts its element's sites in the structure's order.", "Spin–orbit coupling is left out, which can move the gradients at and beside Ta. In our tests it moved some heavy elements' by next to nothing, and Bi's in Bi₂Se₃ by over half.", "The remaining notes are on the crystal's structure and ground state.", "In a wide-gap oxide of Ti, V, Nb, Ta, Mo or W, the gap in r²SCAN is typically 0 to 15% below the measured edge of absorption, by our tests."], "values": {"sites": {"Rb": {"Vzz_1e21_V_per_m2": 4.33, "asymmetry": 0.76, "isotope": "87Rb", "quadrupole_coupling_size_MHz": 14.0, "highest_NQR_line_MHz": 7.63}, "Ta": {"Vzz_1e21_V_per_m2": -11.4, "asymmetry": 0.17, "isotope": "181Ta", "quadrupole_coupling_size_MHz": 870, "highest_NQR_line_MHz": 186}, "B": {"Vzz_1e21_V_per_m2": 2.36, "asymmetry": 0.0, "Vzz_axis": "along c", "isotope": "11B", "quadrupole_coupling_size_MHz": 2.32, "highest_NQR_line_MHz": 1.16}, "O1": {"Vzz_1e21_V_per_m2": 2.06, "asymmetry": 0.48, "isotope": "17O", "quadrupole_coupling_size_MHz": 1.28, "highest_NQR_line_MHz": 0.368}, "O2": {"Vzz_1e21_V_per_m2": 2.47, "asymmetry": 0.19, "isotope": "17O", "quadrupole_coupling_size_MHz": 1.53, "highest_NQR_line_MHz": 0.456}, "O3": {"Vzz_1e21_V_per_m2": 7.14, "asymmetry": 0.69, "isotope": "17O", "quadrupole_coupling_size_MHz": 4.42, "highest_NQR_line_MHz": 1.23}}}, "structure": {"cell": {"a": 8.865, "c": 3.931}, "sites": [["Rb", "3f", 0.4049, 0, 0], ["Ta", "3g", 0.755, 0, 0.5], ["B", "2d", "1/3", "2/3", 0.5], ["O", "3f", 0.7384, 0, 0], ["O", "3g", 0.1752, 0, 0.5], ["O", "6k", 0.1925, 0.6917, 0.5]], "relaxed_in": "r²SCAN", "starting_structure": "a calculated one from the Open Quantum Materials Database"}, "ground_state": {"method": "r²SCAN", "program": "dft", "energy_above_hull_meV_per_atom": 0, "magnetic_order": "none"}, "notes_on_the_results": {"notes": ["By Löwdin's projections, B's p orbital along the axis of Vzz holds 0.57 electrons, and the two across it 0.64 each on average. These counts move charge from anions to cations, so they compare only between sites with like neighbours, and to about 0.03 electron. In our tests an imbalance of under 0.2 electron followed the gradient poorly."]}, "run_times": {"this_property": ["r²SCAN single point with electric field gradients (20 atoms, 250 k-points): 48 s on 4 vCPUs (Intel Xeon).", "r²SCAN single point (20 atoms, 250 k-points): 64 s on 4 vCPUs (Intel Xeon).", "Together these used 7.5 vCPU-minutes."]}}